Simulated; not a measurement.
{"formula": "Ca3GaO", "space_group": "Pm-3m", "property": "surface energy and work function", "of": {"face": "(1 0 0)", "terminations": ["Ca2O, with CaGa at 2.35 Å beneath it as cut", "CaGa, with Ca2O at 2.34 Å beneath it as cut"]}, "method": {"name": "r²SCAN on a slab", "program": "dft", "known_error": "In our r²SCAN tests on four faces of Fe and Ni, work functions were 0.25 to 1.0 eV too low, and Fe's mean surface energy matched measurement; other magnets' are untested."}, "notes": ["The slab was started in the crystal's magnetic order, and no other was tried at the face.", "The surface stress is rough: in our test on one face of a metal, it went from 0.8 to 1.9 N/m with the mesh and the thickness.", "The cut breaks 17.3 Ca–Ga (3.37 Å) and 4.3 Ca–O (2.35 Å) bonds per nm², for the two new faces together.", "The slab's two sides differ, so its energy and stress are their means, and any pair of numbers is in the order of the terminations.", "The slab is bare and stoichiometric. A learned potential (PET-OMat) chose its cut and starting positions, from which r²SCAN relaxed it, with its middle held. A reconstruction may have been missed, and no other thickness was tried.", "The remaining notes are on the crystal's structure and ground state.", "r²SCAN can give a metal moments that are too large, or that the real one lacks, and can choose the wrong order."], "caution": "The crystal's structure or ground state is in some doubt; see the notes after the results.", "values": {"mean_surface_energy_J_per_m2": 0.77, "work_function_eV": [2.39, 2.8], "mean_tensile_surface_stress_averaged_over_directions_N_per_m": 0.7, "outer_atoms_move_out_from_slab_middle_A": [{"Ca": -0.06, "O": -0.06}, {"Ga": -0.38, "Ca": 0.04}]}, "structure": {"cell": {"a": 4.772}, "sites": [["Ca", "3c", 0, 0.5, 0.5], ["Ga", "1a", 0, 0, 0], ["O", "1b", 0.5, 0.5, 0.5]], "relaxed_in": "r²SCAN", "starting_structure": "a calculated one, made by putting other elements into a structure from the Materials Project or the Crystallography Open Database and relaxing it with the learned potential PET-OMat", "slab": {"atoms": 20, "thickness_A": 18.8, "surface_cell": {"a": 4.81, "b": 4.81, "gamma": 90.0}}}, "ground_state": {"method": "r²SCAN", "program": "dft", "energy_above_hull_meV_per_atom": 14, "magnetic_order": "antiferromagnetic"}, "notes_on_the_results": {"notes": ["The remaining notes are on the crystal's structure and ground state.", "In its magnetic order, a distortion strains the crystal by up to 1.7%, which is averaged out in the structure that is given."]}, "run_times": {"this_property": ["The learned potential PET-OMat, first guess at the structure, which DFT may not use (20 atoms): 8 s on 4 vCPUs (Intel Xeon).", "The learned potential PET-OMat, screening and relaxations of candidate slabs, 4 runs: from 39 s (at most 96 atoms, 1 face) to 88 s (at most 96 atoms, 5 faces) on 16 vCPUs, summing to 4.5 min.", "r²SCAN relaxation in a fixed cell, 5 runs (spin-polarised, cell with vacuum): from 73 s (20 atoms, 64 k-points, 5 steps) to 25 min (60 atoms, 16 k-points, 5 steps) on 16 vCPUs, summing to 48 min.", "r²SCAN single point, 8 runs (spin-polarised): from 44 s (20 atoms, 576 k-points) to 15 min (60 atoms, 36 k-points, cell with vacuum) on 16 vCPUs, summing to 42 min.", "Together these used 25 vCPU-hours.", "These runs were for 5 cuts of its faces together."]}}